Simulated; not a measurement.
{"step": "CH2C(C)CCHCHC(C)CCHO* → CCHCHC(C)CCHO* + CH2CC*", "face": "Ru(0001)", "about": "Part of a network of reactions for the thermal atomic layer deposition of Ru on itself. The slab was cut from the crystal at rev-vdW-DF2's lattice (a = 2.711, c = 4.276 Å), and is 6.4 Å thick, with its lowest 50% of atoms held. In rev-vdW-DF2's tests of this slab with Cl, CO and an adatom, a finer k-mesh than the energies' moved an energy of adsorption by up to 0.01 eV (0.5%), a wider cell (where the site was the same) by 0.01 eV (0.6%), and more held layers by 0.07 eV (3.3%), where the percentages are of those energies' mean size.", "method": "Plane-wave PAW DFT in our DFT code. rev-vdW-DF2 made the structures and vibrations, from starts that learned potentials proposed, and r²SCAN+rVV10, optB88-vdW and RPBE are single points on those structures. optB88-vdW is close kin to rev-vdW-DF2, so their agreement shows little, and RPBE has no dispersion, so it binds large fragments too weakly. A star marks what is adsorbed. Each fragment is alone in its cell on a clean face, where a film that grows is crowded and rough. Energies are electronic, with no zero-point energy unless they say so. The slab is Ru100, with its lowest 50 atoms held, in a cell of 1.59 nm² by 25 Å, with a dipole correction. Its k-mesh is 2×2 shifted for structures and 3×3 shifted for energies, which are extrapolated from a Gaussian smearing of 0.2 eV. Each energy had a search for lower electronic states. rev-vdW-DF2's also tested for a magnet, and the other methods have spin only where it found one. Wavenumbers are with the slab held still, so by the reduced mass the stretch of a bond to one of its atoms is too low, by up to about half where that atom is much the lighter. Reactants and products are each at their lowest found, and apart, from runs that aren't among those timed here. Atoms count as bonded within 1.22 times the sum of their covalent radii plus 0.1 Å, and hollows of different stacking aren't told apart.", "search": "The learned potential PET-MAD began 18 scans and 40 guesses with the bonds half made, and refined the lowest, which it also tried at 24 other places. Another learned potential climbed from 32 copies of the lowest tops. DFT tried 1 of the lowest paths, and a lower one may exist. Moves between sites and conformers are taken to be faster than the step. One calculator jumped between all these structures, which is the likely cause of any warning on its trajectory's energy.", "known_errors": ["Against 15 barriers of small molecules on Ru, Rh, Ir and NiAl, derived from measurements (three are those of functionals that match molecular beams, one of them RPBE), the mean absolute error was 0.41 eV (46% of the mean size) in rev-vdW-DF2, 0.50 (55%) in r²SCAN+rVV10, 0.35 (39%) in optB88-vdW and 0.16 (18%) in RPBE. On average rev-vdW-DF2 put the 7 from the gas 0.56 eV (77%) too low, the 5 splittings on the surface 0.29 eV (31%) too low and the 3 recombinations 0.28 eV (22%) too high. In rev-vdW-DF2, 29 differences between them of over 0.2 eV (0.87 on average) were 58% off, and 86% had the right sign. So rev-vdW-DF2 missed our pass mark (0.2 eV and 25%, with differences under 50% off and 85% right in sign). RPBE met it. Trends between faces are barely tested. No measured case had a halogen, a precursor or a large ligand, or was on Mo or a silicide.", "A random 162 steps were searched again on PET-MAD alone, about three times as hard and from another seed. In rev-vdW-DF2 its top was over 0.1 eV lower (about 14% of a typical barrier) in 24, and that much higher in 11. Only 10 of the lower ones were converged saddles that lead to the products, and those were at most 0.5 eV lower.", "As a test of the program alone, VASP made r²SCAN+rVV10 single points on the same structures for 1099 steps of smaller fragments without spin. Its barriers differed from our DFT code's by a mean 0.004 eV (0.6% of their mean size), and by at most 0.03."], "outcome": "The top is a saddle that was converged on DFT's forces, with a negative curvature along its mode. DFT relaxations from its two sides gave the structures before and after it. Those could stop at 0.05 eV/Å, so either may be a shelf and no true minimum.", "top_above_the_reactants_eV": {"rev-vdW-DF2": 0.75, "r²SCAN+rVV10": 0.87, "optB88-vdW": 0.72, "RPBE": 0.58, "range": "0.29 eV, 40% of their mean size (0.15 eV without RPBE)"}, "reaction_energy_eV": {"rev-vdW-DF2": -0.25, "r²SCAN+rVV10": -0.29, "optB88-vdW": -0.22, "RPBE": -0.37, "range": "0.15 eV, 53% of their mean size (0.07 eV without RPBE)", "signs": "agree"}, "rates": {"about": "By transition-state theory, at kT/h over the highest in free energy of the top and the two sides, with no tunnelling, diffusion or count of equivalent paths. Where two fragments meet, a constant is per site, and is to be multiplied by both coverages. The adsorbate's atoms vibrate harmonically on a rigid slab, with imaginary modes and those under 50 cm⁻¹ raised to that, which understates the entropy of what is loosely bound.", "°C": [200, 300, 400], "forward": {"rev-vdW-DF2_zero_point_change_to_the_top_eV": -0.09, "rev-vdW-DF2_prefactor_over_the_top_at_300_°C_per_s": "1.8e+13", "log10_rate_constant_per_s": {"rev-vdW-DF2": [6.1, 7.4, 8.4], "r²SCAN+rVV10": [4.9, 6.4, 7.5], "optB88-vdW": [6.4, 7.7, 8.6], "RPBE": [7.9, 8.9, 9.7], "range": [3.0, 2.5, 2.2], "range_without_RPBE": [1.5, 1.3, 1.1]}}, "backward": {"rev-vdW-DF2_zero_point_change_to_the_top_eV": 0.02, "rev-vdW-DF2_prefactor_over_the_top_at_300_°C_per_s": "4.7e+12", "log10_rate_constant_per_s": {"rev-vdW-DF2": [1.9, 3.8, 5.1], "r²SCAN+rVV10": [0.1, 2.3, 3.8], "optB88-vdW": [2.4, 4.2, 5.5], "RPBE": [2.4, 4.2, 5.5], "range": [2.3, 1.9, 1.7], "range_without_RPBE": [2.3, 1.9, 1.7]}}}, "in_rev-vdW-DF2": {"apart": {"CH2C(C)CCHCHC(C)CCHO*": "C to 3 Ru (×2); C to 1 Ru (×5); C to 2 Ru (×2); O to 1 Ru", "CCHCHC(C)CCHO*": "C to 3 Ru (×2); C to 1 Ru (×3); C to 2 Ru; O to 1 Ru", "CH2CC*": "C to 3 Ru (×2); C to 1 Ru"}, "along_the_path": {"before": {"eV_against_the_top_on_the_structures_mesh": -0.35, "parting_C2–C6_Å": 1.51, "bonded": "C to 3 Ru (×3); C to 1 Ru (×4); C to 2 Ru; O to 1 Ru"}, "top": {"eV_against_the_top_on_the_structures_mesh": 0.0, "parting_C2–C6_Å": 1.93, "bonded": "C to 3 Ru (×3); C to 1 Ru (×4); C to 2 Ru; O to 1 Ru"}, "after": {"eV_against_the_top_on_the_structures_mesh": -0.43, "parting_C2–C6_Å": 2.64, "bonded": "C to 3 Ru (×3); C to 1 Ru (×4); C to 2 Ru; O to 1 Ru"}}, "at_the_top": {"bonds_to_the_slab_Å": {"C1–Ru(s)": [2.0, 2.0, 2.08], "C2–Ru(s)": [2.21], "C6–Ru(s)": [2.02, 2.08, 2.16], "C7–Ru(s)": [2.23], "C9–Ru(s)": [2.3], "C11–Ru(s)": [2.2], "C12–Ru(s)": [1.94, 2.08, 2.23], "C13–Ru(s)": [2.07, 2.14], "O16–Ru(s)": [2.12]}, "own_bonds_Å": {"C1–C2": 1.41, "C2–C3": 1.34, "C2–C6": 1.93, "C6–C7": 1.44, "C7–C9": 1.47, "C9–C11": 1.44, "C11–C12": 1.45, "C11–C13": 1.48, "C13–C14": 1.41, "C14–O16": 1.28}, "bader_charge_e": -1.99, "bader_charges_e": {"C1": -0.48, "C2": -0.15, "C3": 0.02, "C6": -0.39, "C7": -0.09, "C9": -0.09, "C11": -0.03, "C12": -0.5, "C13": -0.28, "C14": 0.78, "O16": -1.07}, "work_function_eV": {"clean": 5.29, "with_it": 4.67}, "d_band_centre_of_the_bonded_atoms_when_clean_eV": -1.46, "largest_move_of_a_slab_atom_Å": 0.15, "wavenumbers_cm-1": "330i 81 95 177 192 230 267 282 313 327 333 350 374 442 464 472 491 501 509 537 555 597 625 626 738 769 824 827 892 912 991 996 1049 1122 1153 1190 1263 1288 1318 1354 1390 1425 1588 2940 3035 3053 3072 3146", "structure_Å": "C1 0.00 0.00 1.26; C2 0.25 1.05 2.17; C3 0.15 1.22 3.50; H4 -0.14 0.37 4.12; H5 0.38 2.16 4.00; C6 1.42 2.36 1.40; C7 1.76 3.53 2.17; H8 1.03 4.00 2.84; C9 3.16 3.96 2.26; H10 3.38 4.92 2.74; C11 4.24 3.02 2.05; C12 5.49 3.39 1.41; C13 4.03 1.59 1.74; C14 4.26 0.48 2.58; H15 4.56 0.61 3.64; O16 4.13 -0.72 2.16; Ru(s) -1.45 -0.73 0.09; Ru(s) 1.39 -0.79 0.05; Ru(s) -0.05 1.72 0.09; Ru(s) 2.76 1.57 0.11; Ru(s) 1.33 4.04 0.04; Ru(s) 4.00 4.05 0.11; Ru(s) 5.42 1.57 0.11; Ru(s) 6.78 3.99 0.09; Ru(s) 4.03 -0.76 0.04"}}, "notes": ["Whatever has over nine atoms other than H is in a wider cell than the rest. Each energy is taken against its own cell's clean slab."], "run_times": ["a search for a fragment's poses with the learned potential PET-MAD (116 atoms): 1,182 s on 16 vCPUs (AMD EPYC).", "a search for a step's saddles with the learned potential PET-MAD (116 atoms): 897 s on 16 vCPUs (AMD EPYC).", "rev-vdW-DF2 search for a saddle and its ends in our DFT code, with the learned potential PET-MAD choosing the steps (116 atoms): 1,267 s on 16 vCPUs (AMD EPYC).", "rev-vdW-DF2 relaxation of a slab in our DFT code (100 atoms): 82 s on 16 vCPUs (AMD EPYC).", "rev-vdW-DF2 single point on a slab in our DFT code, with a search for lower electronic states, 3 runs (100 to 116 atoms): 47 to 1,170 s each on 16 vCPUs (AMD EPYC).", "r²SCAN+rVV10 single point on a slab in our DFT code, with a search for lower electronic states, 2 runs (100 to 116 atoms): 266 to 557 s each on 16 vCPUs (AMD EPYC).", "optB88-vdW single point on a slab in our DFT code, with a search for lower electronic states, 2 runs (100 to 116 atoms): 78 to 171 s each on 16 vCPUs (AMD EPYC).", "RPBE single point on a slab in our DFT code, with a search for lower electronic states, 2 runs (100 to 116 atoms): 54 to 145 s each on 16 vCPUs (AMD EPYC).", "searches for saddles and their ends with a learned potential, and not DFT (116 atoms): 23 s on one shared H100.", "rev-vdW-DF2 force constants of an adsorbate by finite differences in our DFT code, 3 runs (116 atoms): 1,376 to 1,943 s each on 16 vCPUs (AMD EPYC)."]}